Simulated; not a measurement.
{"formula": "K3Lu(PO4)2", "space_group": "P2_1/m", "property": "band gap", "method": {"name": "HSE06, without phonons or spin–orbit coupling, but for the values that name the coupling", "program": "dft"}, "notes": ["Coordinates of k are in the reciprocal axes of the conventional cell."], "values": {"band_gap_eV": 7.06, "gap_type": "indirect", "valence_top_at": "zone-boundary point k = (0.5, 0, −0.5)", "conduction_bottom_at": "Γ", "least_direct_gap_eV": 7.13, "least_direct_gap_at": "Γ", "band_gap_with_spin_orbit_eV": 7.06}, "structure": {"cell": {"a": 7.359, "b": 5.597, "c": 9.274, "beta": 90.89}, "sites": [["K", "2e", 0.0029, 0.25, 0.1915], ["K", "2e", 0.2962, 0.25, 0.9202], ["K", "2e", 0.8644, 0.25, 0.5862], ["Lu", "2e", 0.5078, 0.25, 0.2871], ["P", "2e", 0.3173, 0.25, 0.5726], ["P", "2e", 0.726, 0.25, 0.9077], ["O", "2e", 0.2122, 0.25, 0.4269], ["O", "2e", 0.519, 0.25, 0.5335], ["O", "2e", 0.6672, 0.25, 0.067], ["O", "2e", 0.9326, 0.25, 0.8962], ["O", "4f", 0.2693, 0.0254, 0.662], ["O", "4f", 0.3519, 0.525, 0.1686]], "relaxed_in": "r²SCAN", "starting_structure": "a calculated one from the Materials Project"}, "ground_state": {"method": "r²SCAN", "program": "dft", "energy_above_hull_meV_per_atom": 0, "band_gap_eV": 6.01, "magnetic_order": "none"}, "notes_on_the_results": {"notes": ["Spin–orbit coupling doesn't change the gap in r²SCAN on this structure, and so is taken not to change HSE06's."], "on_the_method": {"known_error": "In our tests on 19 crystals other than halides to which it gave over 6 eV, HSE06 missed the measured gap, mostly an edge of absorption, by 0.65 eV on average, and was usually too narrow."}}, "run_times": {"this_property": ["HSE06 single point with band energies (28 atoms, 18 k-points, bands at 6 k-points): 30 s on 16 vCPUs (AMD EPYC).", "r²SCAN+SOC single point with band energies (28 atoms, 24 k-points, with a search for the band edges over many further k-points): 31 s on 16 vCPUs (AMD EPYC).", "Together these used 16 vCPU-minutes.", "Of these, the runs added for a study of the band edges with spin–orbit coupling (methods run: r²SCAN+SOC) used 8.3 vCPU-minutes.", "A calculation may also rest on runs that weren't added for it."]}}